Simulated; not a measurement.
{"formula": "Pa2ICl8", "space_group": "C2/m", "property": "orbital make-up of the electronic states", "method": {"name": "r²SCAN+rVV10, with Löwdin's projections of the states", "program": "our DFT code", "known_error": "In our tests on 61 crystals, our DFT code and VASP agreed within 0.05 eV on a centre and 1 point on a share nine times in ten, but another choice of orbitals often changes a share by 10 to 60% of itself, and typically moves a centre by 0.1 eV, or by 0.3 for an early metal's d and 0.7 for a metal's p."}, "notes": ["Our DFT code projects the states on free atoms' orbitals, made orthogonal by Löwdin's method, and our own script averages over energy, so counts and shares are approximate.", "A shell's centre is the mean energy of the middle 80% of its filled states, over all its element's atoms, and its marks are the means around their 10% and 90% points. Its count includes its share of the bonds, so a formally empty shell has one too.", "Energies are from the valence-band top, and states are counted down to −12 eV, or −17 for Pa 6d, I 5p and Cl 3p. A shell may have gaps between its marks, so its centre is a mean and needn't be a level. Weight in a distant band can pull a mark far out, and the centre too.", "In reality the 5f states of Pa are much changed by spin–orbit coupling and by correlation, which are left out, so their figures are only a rough guide.", "The shares of the highest filled and the lowest empty state are means over any states that are degenerate with them. Those within 0.3 eV can differ, since a flatter band nearby can outweigh that state.", "The rest of the states lies in shells that aren't named, such as most elements' outer s, or in no orbital, as between the atoms. Most metals' empty p shells aren't projected on, so their neighbours' counts and shares take in part of that weight.", "The d shell of Pa is wide enough to take in part of the neighbours' states, so its weight in the filled states can be too high.", "These states are calculated without spin–orbit coupling, which would split I 5p.", "The remaining notes are on the crystal's structure and ground state.", "Few compounds of Pa have been made, so a missing competing phase is likelier than usual.", "A partly filled 5f shell has several states in r²SCAN, and a calculation can end in one that is up to 0.1 eV per atom above the lowest, with another gap and another ranking of the magnetic orders.", "r²SCAN puts the filled 5f levels of protactinium too high and the empty ones too low, so the real gap may be much wider than r²SCAN's, as it was by 1.5 to 2 eV in our tests of three dioxides.", "With spin–orbit coupling a gap in r²SCAN+rVV10 is usually too narrow, so it needn't be nearer the real one than the gap without.", "r²SCAN+rVV10 can choose the wrong magnetic order, or give one to a crystal that really has none."], "caution": "The crystal's structure or ground state is in some doubt; see the notes after the results.", "structure": {"cell": {"a": 7.428, "b": 11.282, "c": 9.377, "beta": 100.5}, "sites": [["Pa", "4i", 0.1395, 0, 0.7088], ["I", "2a", 0, 0, 0], ["Cl", "4i", 0.2145, 0, 0.4397], ["Cl", "4i", 0.4732, 0, 0.8127], ["Cl", "8j", 0.1266, 0.222, 0.7029]], "relaxed_in": "r²SCAN+rVV10", "starting_structure": "a calculated one from the Alexandria database"}, "values": {"filled_shells": {"Pa 6d": {"electrons_per_atom": 2.4, "centre_eV": null, "lower_mark_eV": null, "upper_mark_eV": -3.3}, "Pa 5f": {"electrons_per_atom": 1.7, "centre_eV": -2.53, "lower_mark_eV": -4.0, "upper_mark_eV": 0.0}, "I 5p": {"electrons_per_atom": 5.1, "centre_eV": -2.72, "lower_mark_eV": -4.1, "upper_mark_eV": -2.1}, "Cl 3p": {"electrons_per_atom": 5.2, "centre_eV": -3.74, "lower_mark_eV": -5.1, "upper_mark_eV": -2.8}}, "shares_within_0.3_eV_of_the_valence_band_top_percent": {"Pa 5f": 90, "Pa 6d": 4, "Cl 3p": 3, "the rest": 2}, "shares_within_0.3_eV_of_the_conduction_band_bottom_percent": {"Pa 5f": 94, "Cl 3p": 4, "Pa 6d": 1, "the rest": 1}, "shares_of_the_highest_filled_state_percent": {"Pa 5f": 88, "Pa 6d": 5, "Cl 3p": 4, "I 5p": 1, "the rest": 2}, "shares_of_the_lowest_empty_state_percent": {"Pa 5f": 89, "Cl 3p": 9, "Pa 6d": 1, "the rest": 2}, "other_spins_edge_below_the_valence_band_top_eV": 2.09, "other_spins_edge_above_the_conduction_band_bottom_eV": 0.42, "top_and_bottom_have_opposite_spins": false}, "ground_state": {"method": "r²SCAN+rVV10", "program": "our DFT code", "energy_above_hull_meV_per_atom": 96, "magnetic_order": "ferromagnetic", "kind_of_order_is_decided_in_this_method": false}, "notes_on_the_results": {"notes": ["Part of Pa 6d lies far down, among the s bands, which pull its lower mark down to −16.1 eV, and can pull its centre too, which comes out at −6.23 eV, so neither is given as a value.", "The remaining notes are on the crystal's structure and ground state.", "The ground state's moments on protactinium are the spins alone, without the orbital moments that spin–orbit coupling brings. The real moments on protactinium, and their order, may be quite different, or they may vanish.", "The magnetic order is undecided, since the lowest states are too close to rank with confidence."]}, "run_times": {"this_property": ["Our DFT code, r²SCAN+rVV10 single point with density of states (11 atoms, 100 k-points, 486-point k-mesh for the density of states, spin-polarised): 96 s on 16 vCPUs (Intel Xeon)."]}}